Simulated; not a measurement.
{"formula": "NaPd2S3", "space_group": "P-3m1", "property": "relaxed structure and formation energy", "method": {"name": "r²SCAN", "program": "dft", "known_error": "On compounds other than oxides and halides in our tests, it missed measured formation enthalpies by 0.06 eV per atom and volumes by 1.6% on average. Its competing phases and elements may have used any of our builds. Put on one zero, their energies agreed within 0.13 meV per atom in nine of ten, but about one magnetic run in fifty ended in another state."}, "notes": ["A learned potential took the relaxation's first steps, and DFT finished it. No distortion of lower symmetry was looked for, except any that an order of spins or orbitals brings, so the crystal may be unstable against one.", "The hull is built from a list of measured and predicted phases of these elements, in the same method. Most of those were relaxed by a learned potential and then loosely by DFT, which in a few left the potential's cell as it was.", "In our tests the cohesive energies of 22 transition metals missed by 0.4 eV per atom on average, and a compound carries its elements' errors in proportion.", "A label such as Pd1 counts that element's sites, in the structure's order.", "Our list of phases has no other structure of this formula, so none was compared."], "structure": {"cell": {"a": 7, "c": 5.774}, "sites": [["Na", "2d", "1/3", "2/3", 0.4124], ["Pd", "1a", 0, 0, 0], ["Pd", "3e", 0.5, 0, 0], ["S", "6i", 0.1703, 0.8297, 0.7896]], "relaxed_in": "r²SCAN", "before_relaxation": {"source": "a calculated one, made by putting other elements into a structure from the Materials Project or the Crystallography Open Database and relaxing it with the learned potential PET-OMat", "space_group": "P-3m1", "cell": {"a": 7.062, "c": 5.869}, "sites": [["Na", "2d", "1/3", "2/3", 0.4122], ["Pd", "1a", 0, 0, 0], ["Pd", "3e", 0.5, 0, 0], ["S", "6i", 0.1706, 0.8294, 0.7951]]}}, "values": {"formation_energy_eV_per_atom": -0.638, "energy_above_hull_meV_per_atom": 25, "cohesive_energy_eV_per_atom": 3.66, "band_gap_eV": 0.95, "gap_is_direct": false, "least_direct_gap_eV": 0.99, "density_g_per_cm3": 4.5, "volume_Å3_per_atom": 20.42, "magnetic_order": "none", "dimensions_of_bonding": 3, "is_polar": false, "nearest_neighbours_Å": {"Pd–S": 2.34, "Na–S": 2.94}, "neighbours": {"Na": "3 S at 2.94 Å [NaS₃, with angles of 71°]", "Pd1": "6 S at 2.40 Å [PdS₆ octahedron, angles 83 to 97°]", "Pd2": "4 S at 2.34 Å [PdS₄ square, angles 86 to 94°]", "S": "3 Pd (2 at 2.34 and 1 at 2.40 Å) and 1 Na at 2.94 Å"}, "shortest_distances_of_other_pairs_Å": {"Na–Pd": 3.12, "Pd–Pd": 3.5}, "lowest_mixture_of_other_formulas": [{"formula": "Na2Pd3S4", "space_group": "Immm", "share_of_atoms": 0.75, "formation_energy_eV_per_atom": -0.769, "structure_is_from": "our own calculations"}, {"formula": "PdS2", "space_group": "Pbca", "share_of_atoms": 0.25, "formation_energy_eV_per_atom": -0.344, "structure_is_from": "the Materials Project"}], "energy_above_that_mixture_meV_per_atom": 25}, "notes_on_the_results": {"notes": ["Through its 3 S, Na shares edges with 3 Pd, and corners with 3 Pd. Through its 6 S, Pd1 shares edges with 6 Pd, and corners with 6 Na. Through its 4 S, Pd2 shares edges with 2 Na and 2 Pd, and corners with 4 Pd (Pd–S–Pd 97°).", "The strongest bonds, judged by their lengths, form a three-dimensional network only if contacts that aren't among the listed neighbours are counted too, of which the shortest is Na–Pd at 3.12 Å.", "The formation energy is relative to bcc Na, fcc Pd (ferromagnetic in r²SCAN, unlike the real metal; the moments lower that metal by about 10 meV per Pd atom) and orthorhombic S₈.", "The relaxed crystal is itself among the listed phases, one from Alexandria.", "No moments survive from a start with parallel spins.", "The band gap is indirect, from K to L. The least direct gap lies at L.", "At its size, the gap in r²SCAN is typically 20 to 40% too narrow, by our tests, and can be under half the real one."]}, "run_times": {"relaxation_and_ground_state": ["The learned potential PET-MAD, first guess at the structure, which DFT may not use (12 atoms): 13 s on 4 vCPUs (Intel Xeon).", "r²SCAN single point, 2 runs (12 atoms): 12 s (48 k-points, spin-polarised) and 16 s (288 k-points) on 4 vCPUs (Intel Xeon).", "r²SCAN single point (12 atoms, 189 k-points): 3 s on one H100 GPU.", "r²SCAN relaxation (12 atoms, 80 k-points, 6 steps): 22 s on 4 vCPUs (AMD EPYC).", "r²SCAN single point with band energies, 2 runs (12 atoms, 48 k-points): 4 s (bands at 56 k-points) and 4 s (bands at 19 k-points) on 16 vCPUs (AMD EPYC).", "r²SCAN single point with band energies (12 atoms, 48 k-points, bands at 73 k-points): 41 s on 4 vCPUs (AMD EPYC 7R43).", "Together these used 9.1 vCPU-minutes and 3 s of an H100."]}}